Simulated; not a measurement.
{"material": "amorphous SiO₂/largely crystalline HfO₂ with an oxide layer of 50% B and 50% Dy", "family": "dipole layers between amorphous silica and largely crystalline hafnia", "design": {"dopant": "B", "codopant": "Dy", "share": 50}, "added_cations_1e14_per_cm2": {"B": 3.63, "Dy": 3.63}, "method": "Learned potentials made this structure. NEP89 quenched the two films, and PET-MAD relaxed them, and then, with every mass set to 25 u, melted the middle of the stack at 5000 K, held it at 3200 K for 4.5 ps, cooled it to 1400 K in 9 ps and then to 100 K, and relaxed it. r²SCAN in our DFT code at 500 eV (PAW, Γ point, dipole correction) then relaxed it for up to 12 steps, towards 0.12 eV/Å. Atoms tagged 0 stayed where the potentials put them, and those tagged 2 moved as one body. The undoped stacks' and crystalline oxides' values were calculated beforehand in our DFT code, with the same PAW files. A threshold shift is the vacuum step of a blank, which is the same stack with a layer of HfO₂, less this stack's. The learned potential is poor for open 4f shells, so it melted Y in place of Dy, and only the DFT relaxation tells the two apart. There Dy is trivalent, with its 4f electrons held in the core, so their levels are left out of the gap.", "check_against_measurements": "This method missed its check: for six elements, differences between mean shifts were 0.32 V off, where 0.25 was allowed and predicting no change gives 0.44. That supports a large change's direction, and not its size. The other quantities are unchecked. No measured shift was compared for B. Measured with Dy alone, in other stacks: about −0.25 V from a 1 nm cap, of which an unknown share reached the interface (Van Elshocht et al., Journal of Vacuum Science and Technology B 27, 209, 2009).", "limits": "There is no silicon channel, gate metal or fixed charge, and the layer was put at the interface by hand. The potentials have no explicit long-range electrostatics. PET-MAD's energies favour large dipoles more than r²SCAN's do, so it probably exaggerates differences between layers. The slab's free faces can set its gap. The melt's height is fixed by an assumed volume for each oxide, which the added thickness mostly repeats.", "note": "This is one small glass. Its step scatters from glass to glass by 0.6 to 1.2 V, depending on the layer, so only the mean of many is a prediction. A state's shares are as our DFT code divides it among the atoms, and another division would give other shares.", "caution": "Some of these results are doubtful; see the notes after them.", "zero_of_the_shifts": "The blank only adds HfO₂ to HfO₂, which should shift nothing, yet its vacuum step lies 0.26 ± 0.05 V from that of the stack with no layer, for an unknown cause. So the zero of these shifts is unsure by about that much, and those from the blank were mostly more negative than the measured ones.", "threshold_shift_of_all_cells_V": {"mean": -0.361, "standard_error": 0.077, "cells": 128, "mean_from_the_stack_with_no_layer": -0.097}, "r2SCAN": {"vacuum_step_hafnia_less_silica_eV": -1.689, "slab_gap_eV": 4.429, "highest_filled_state_shares": {"Si": 0.0, "O": 0.96, "Hf": 0.04, "B": 0.0, "Dy": 0.0}, "lowest_empty_state_shares": {"Si": 0.0, "O": 0.41, "Hf": 0.55, "B": 0.01, "Dy": 0.03}, "threshold_shift_V": 0.728, "largest_force_left_eV_per_angstrom": 0.064, "dopants": {"B": {"effective_coordination_number": 2.97, "oxygen_bond_angstrom": 1.374, "share_of_its_oxygens_on_Si": 0.0, "share_of_its_oxygens_on_Hf": 0.92}, "Dy": {"effective_coordination_number": 5.66, "oxygen_bond_angstrom": 2.284, "share_of_its_oxygens_on_Si": 0.37, "share_of_its_oxygens_on_Hf": 0.79}}, "Si_O_Si_bridges": 42, "oxygens_on_one_Si": 12, "O_O_bonds": 0}, "structure_from_the_learned_potentials": {"cell_angstrom": [10.5, 10.5, 29.0], "elements": "Si O Si O O Si Si O Si O O O O Si O Si O O O O Si O Si O O Si Si Si O O O O Si O O Si O O O Si O O O Si O Si O O O O O O O Si Si O O O O O O O Si Si Si O Si O O Si O O Hf Hf Hf Hf Hf O O O Hf Hf O Hf Hf O O O O O O Hf O O O O O O Hf Hf O Hf O O O O O O Hf O O O Hf O Hf O Hf Hf O O O O O Hf O Hf O O O O O Hf Hf O Hf Hf O O O O O O O O B O B O B Dy O O O O Dy B O Dy Dy O O O O O", "tags": "11110010100100000000010111100001010100101010001010110011000111111111001122212222211122112112121211111212111212122212112122121212122112212111212211111111111111111111", "positions_angstrom": [[6.795, 4.754, 9.231], [2.662, 3.571, 10.037], [2.231, 8.82, 11.873], [1.077, 7.802, 12.255], [0.617, 8.298, 5.915], [5.634, 7.336, 8.596], [3.794, 4.673, 10.392], [6.863, 6.361, 9.046], [9.255, 0.047, 11.465], [8.092, 10.269, 7.992], [0.619, 5.64, 6.051], [4.953, 8.136, 9.808], [3.835, 1.949, 5.425], [0.667, 4.243, 6.881], [4.625, 6.351, 7.77], [8.202, 0.136, 6.397], [4.425, 3.103, 7.666], [7.179, 9.641, 5.585], [0.771, 4.534, 8.48], [8.822, 2.155, 8.626], [4.677, 1.736, 8.505], [5.257, 4.401, 9.715], [8.435, 2.931, 7.259], [2.176, 9.283, 10.3], [8.889, 3.517, 12.554], [4.787, 4.114, 13.275], [2.602, 2.039, 10.511], [1.352, 7.004, 6.511], [7.817, 1.752, 6.274], [5.42, 7.312, 5.424], [9.778, 3.491, 6.559], [10.193, 9.85, 10.383], [3.579, 0.453, 6.068], [0.898, 10.003, 17.543], [2.006, 3.444, 6.448], [5.097, 8.088, 11.413], [9.753, 10.49, 5.917], [1.272, 7.04, 8.145], [3.667, 8.13, 12.117], [5.799, 8.831, 5.99], [6.143, 9.182, 12.032], [2.869, 7.014, 5.963], [2.521, 2.037, 12.1], [7.788, 0.97, 9.04], [6.238, 1.427, 8.829], [0.658, 9.84, 6.413], [7.642, 4.448, 10.587], [2.009, 0.063, 5.858], [0.642, 5.783, 10.658], [0.725, 9.852, 8.022], [7.993, 0.657, 10.613], [8.4, 1.566, 14.317], [3.978, 0.544, 7.646], [3.627, 3.347, 6.271], [0.144, 6.518, 12.01], [1.428, 1.245, 9.732], [5.976, 8.555, 7.583], [4.214, 4.76, 5.672], [7.401, 4.099, 7.782], [0.169, 5.711, 13.411], [8.626, 9.542, 12.549], [4.051, 1.531, 9.984], [7.568, 4.35, 12.21], [1.428, 5.824, 9.265], [9.486, 2.29, 13.369], [7.663, 5.637, 13.243], [1.044, 10.178, 9.56], [9.186, 7.03, 11.539], [4.566, 9.791, 5.507], [4.319, 6.324, 6.167], [6.094, 9.381, 18.063], [3.005, 5.937, 9.753], [6.795, 4.267, 22.045], [9.383, 2.513, 23.143], [4.132, 9.516, 23.136], [5.73, 0.919, 17.828], [9.385, 9.513, 23.141], [8.236, 0.767, 23.569], [5.386, 6.014, 21.56], [2.664, 6.016, 21.756], [1.549, 4.266, 22.047], [5.145, 5.947, 19.335], [6.524, 4.456, 19.746], [0.367, 2.566, 19.443], [9.382, 6.012, 23.142], [5.426, 4.269, 23.52], [8.793, 6.292, 18.8], [2.444, 4.691, 16.018], [0.176, 7.768, 23.509], [6.418, 7.651, 19.946], [1.379, 4.275, 19.957], [1.549, 7.767, 22.039], [10.045, 1.218, 12.276], [8.234, 4.266, 23.571], [3.94, 10.169, 16.44], [0.175, 4.262, 23.517], [8.309, 7.557, 16.358], [7.619, 2.028, 17.965], [2.481, 0.752, 17.493], [2.829, 1.078, 13.776], [6.875, 0.803, 19.763], [6.798, 7.761, 22.041], [0.977, 2.223, 17.559], [2.662, 2.518, 21.759], [1.429, 0.77, 19.853], [6.267, 3.982, 16.637], [6.348, 6.24, 17.723], [0.137, 2.508, 21.561], [4.376, 3.861, 16.136], [7.916, 6.012, 21.749], [0.104, 2.732, 14.473], [5.383, 2.524, 21.56], [6.799, 0.766, 22.041], [2.662, 9.517, 21.748], [0.19, 9.611, 19.401], [5.425, 0.768, 23.508], [7.777, 4.414, 18.102], [4.824, 9.114, 19.624], [8.236, 7.759, 23.569], [9.49, 3.946, 19.04], [7.911, 2.518, 21.754], [2.985, 7.77, 23.566], [4.039, 0.329, 18.952], [4.132, 2.518, 23.146], [0.922, 7.765, 19.83], [1.546, 0.766, 22.042], [8.74, 9.751, 15.45], [2.985, 0.765, 23.567], [3.836, 7.501, 19.406], [0.134, 9.517, 21.556], [5.426, 7.767, 23.512], [7.626, 7.888, 18.268], [7.6, 7.623, 12.436], [2.985, 4.27, 23.576], [4.134, 6.017, 23.145], [0.17, 5.88, 19.407], [5.385, 9.512, 21.553], [4.164, 2.171, 17.173], [9.308, 1.137, 19.444], [4.058, 2.935, 14.212], [0.141, 6.012, 21.562], [1.815, 0.952, 15.477], [0.176, 0.761, 23.515], [7.908, 9.514, 21.759], [2.45, 5.25, 17.293], [8.93, 9.178, 18.793], [4.819, 0.019, 15.491], [4.6, 0.113, 14.137], [7.993, 1.316, 19.128], [0.258, 4.779, 15.281], [6.1, 0.426, 15.866], [1.265, 5.782, 17.686], [5.938, 6.743, 11.738], [7.262, 8.176, 14.419], [7.051, 5.804, 15.38], [8.198, 8.539, 15.432], [6.214, 3.552, 12.697], [6.998, 10.487, 13.809], [10.153, 0.943, 15.999], [3.94, 4.68, 12.026], [2.071, 10.029, 12.906], [5.045, 5.157, 14.519], [8.788, 4.8, 16.28], [3.703, 5.1, 17.913]]}, "structure_after_r2SCAN": {"cell_angstrom": [10.5, 10.5, 29.0], "elements": "Si O Si O O Si Si O Si O O O O Si O Si O O O O Si O Si O O Si Si Si O O O O Si O O Si O O O Si O O O Si O Si O O O O O O O Si Si O O O O O O O Si Si Si O Si O O Si O O Hf Hf Hf Hf Hf O O O Hf Hf O Hf Hf O O O O O O Hf O O O O O O Hf Hf O Hf O O O O O O Hf O O O Hf O Hf O Hf Hf O O O O O Hf O Hf O O O O O Hf Hf O Hf Hf O O O O O O O O B O B O B Dy O O O O Dy B O Dy Dy O O O O O", "tags": "11110010100100000000010111100001010100101010001010110011000111111111001122212222211122112112121211111212111212122212112122121212122112212111212211111111111111111111", "positions_angstrom": [[6.784, 4.749, 9.217], [2.652, 3.528, 9.969], [2.193, 8.713, 11.825], [1.003, 7.767, 12.283], [0.617, 8.298, 5.915], [5.634, 7.336, 8.596], [3.775, 4.63, 10.35], [6.863, 6.361, 9.046], [9.23, -0.051, 11.439], [8.092, 10.269, 7.992], [0.619, 5.64, 6.051], [4.934, 8.121, 9.802], [3.835, 1.949, 5.425], [0.667, 4.243, 6.881], [4.625, 6.351, 7.77], [8.202, 0.136, 6.397], [4.425, 3.103, 7.666], [7.179, 9.641, 5.585], [0.771, 4.534, 8.48], [8.822, 2.155, 8.626], [4.677, 1.736, 8.505], [5.251, 4.387, 9.698], [8.435, 2.931, 7.259], [2.148, 9.152, 10.25], [8.834, 3.395, 12.526], [4.733, 4.017, 13.218], [2.589, 2.012, 10.493], [1.352, 7.004, 6.511], [7.817, 1.752, 6.274], [5.42, 7.312, 5.424], [9.778, 3.491, 6.559], [10.178, 9.762, 10.364], [3.579, 0.453, 6.068], [0.816, 9.744, 17.433], [2.006, 3.444, 6.448], [5.046, 8.006, 11.402], [9.753, 10.49, 5.917], [1.272, 7.04, 8.145], [3.609, 7.994, 12.094], [5.799, 8.831, 5.99], [6.086, 9.096, 12.027], [2.869, 7.014, 5.963], [2.454, 2.042, 12.078], [7.788, 0.97, 9.04], [6.238, 1.427, 8.829], [0.658, 9.84, 6.413], [7.633, 4.409, 10.565], [2.009, 0.063, 5.858], [0.666, 5.76, 10.658], [0.725, 9.852, 8.022], [7.989, 0.62, 10.606], [8.38, 1.433, 14.281], [3.978, 0.544, 7.646], [3.627, 3.347, 6.271], [0.108, 6.459, 11.998], [1.431, 1.168, 9.753], [5.976, 8.555, 7.583], [4.214, 4.76, 5.672], [7.401, 4.099, 7.782], [0.108, 5.626, 13.379], [8.582, 9.436, 12.506], [4.055, 1.515, 9.994], [7.533, 4.261, 12.176], [1.428, 5.822, 9.254], [9.453, 2.176, 13.332], [7.622, 5.54, 13.211], [1.036, 10.11, 9.562], [9.145, 6.935, 11.507], [4.566, 9.791, 5.507], [4.319, 6.324, 6.167], [5.97, 9.132, 17.972], [3.006, 5.912, 9.735], [6.616, 3.971, 21.943], [9.204, 2.218, 23.042], [3.954, 9.22, 23.034], [5.575, 0.68, 17.764], [9.206, 9.217, 23.039], [8.057, 0.471, 23.467], [5.207, 5.719, 21.459], [2.486, 5.72, 21.654], [1.37, 3.971, 21.946], [4.994, 5.688, 19.233], [6.355, 4.202, 19.643], [0.204, 2.284, 19.344], [9.203, 5.716, 23.041], [5.248, 3.973, 23.418], [8.632, 6.032, 18.747], [2.327, 4.479, 15.903], [-0.003, 7.473, 23.408], [6.254, 7.378, 19.856], [1.226, 3.986, 19.861], [1.37, 7.471, 21.938], [10.034, 1.102, 12.263], [8.056, 3.971, 23.47], [3.908, 9.983, 16.368], [-0.003, 3.966, 23.416], [8.193, 7.387, 16.303], [7.389, 1.887, 17.975], [2.378, 0.519, 17.391], [2.788, 1.005, 13.701], [6.72, 0.517, 19.686], [6.619, 7.466, 21.94], [0.856, 1.965, 17.471], [2.483, 2.223, 21.658], [1.264, 0.492, 19.773], [6.168, 3.775, 16.506], [6.206, 6.01, 17.622], [-0.041, 2.213, 21.46], [4.276, 3.67, 16.06], [7.738, 5.717, 21.648], [0.079, 2.608, 14.428], [5.204, 2.229, 21.458], [6.62, 0.471, 21.94], [2.483, 9.221, 21.646], [0.093, 9.31, 19.28], [5.246, 0.472, 23.407], [7.629, 4.157, 18.008], [4.687, 8.847, 19.512], [8.057, 7.463, 23.467], [9.364, 3.69, 18.916], [7.732, 2.222, 21.653], [2.807, 7.474, 23.465], [3.886, 0.071, 18.871], [3.954, 2.222, 23.044], [0.788, 7.47, 19.732], [1.368, 0.47, 21.94], [8.658, 9.599, 15.43], [2.806, 0.469, 23.465], [3.689, 7.252, 19.281], [-0.044, 9.222, 21.454], [5.247, 7.471, 23.411], [7.498, 7.638, 18.21], [7.555, 7.52, 12.394], [2.806, 3.974, 23.475], [3.955, 5.721, 23.044], [0.014, 5.587, 19.307], [5.206, 9.216, 21.451], [4.046, 1.973, 17.091], [9.134, 0.897, 19.304], [4.038, 2.795, 14.128], [-0.038, 5.716, 21.461], [1.759, 0.742, 15.383], [-0.003, 0.466, 23.414], [7.73, 9.218, 21.658], [2.311, 5.005, 17.188], [8.81, 8.908, 18.753], [4.767, -0.131, 15.41], [4.55, 0.018, 14.066], [7.815, 1.101, 19.067], [0.154, 4.652, 15.23], [6.045, 0.263, 15.815], [1.115, 5.517, 17.585], [5.884, 6.655, 11.703], [7.188, 8.066, 14.363], [6.947, 5.646, 15.336], [8.101, 8.394, 15.393], [6.169, 3.47, 12.647], [6.949, 10.364, 13.772], [10.114, 0.758, 15.889], [3.889, 4.604, 11.985], [2.075, 9.983, 12.784], [4.94, 5.04, 14.477], [8.67, 4.613, 16.216], [3.555, 4.86, 17.825]]}, "notes_on_the_results": {"known_limit": "Where our DFT code holds a lanthanide's 4f shell in the core, it uses pslibrary's PAW files with an added f projector. That projector was set by agreement with VASP, so a repeat in VASP isn't wholly independent. "}, "run_times": ["melt and quench of 2 cells with the learned potential PET-MAD, 64 runs (164 atoms): 2,063 to 5,415 s each on 4 vCPUs (AMD EPYC, Intel Xeon).", "r²SCAN relaxation in our DFT code, 128 runs (164 atoms): 121 to 945 s each on 16 vCPUs (AMD EPYC, Intel Xeon).", "HSE06 single point in our DFT code, 4 runs (164 atoms): 488 to 1,310 s each on 16 vCPUs (AMD EPYC, Intel Xeon)."]}